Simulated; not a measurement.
{"formula": "C13H9ClO4", "space_group": "P2_1", "property": "orbital make-up of the electronic states", "method": {"name": "r²SCAN+rVV10, with Löwdin's projections of the states", "program": "our DFT code", "known_error": "In our tests on 61 crystals, our DFT code and VASP agreed within 0.05 eV on a centre and 1 point on a share nine times in ten, but another choice of orbitals often changes a share by 10 to 60% of itself, and typically moves a centre by 0.1 eV, or by 0.3 for an early metal's d and 0.7 for a metal's p."}, "notes": ["Our DFT code projects the states on free atoms' orbitals, made orthogonal by Löwdin's method, and our own script averages over energy, so counts and shares are approximate.", "A shell's centre is the mean energy of the middle 80% of its filled states, over all its element's atoms, and its marks are the means around their 10% and 90% points. Its count includes its share of the bonds, so a formally empty shell has one too.", "What a shell has below the lowest energy that is counted, as in the 2s bands of N, O and F, is left out, so its count can be short.", "Energies are from the valence-band top, and states are counted down to −12 eV. A shell may have gaps between its marks, so its centre is a mean and needn't be a level. Weight in a distant band can pull a mark far out, and the centre too.", "The shares of the highest filled and the lowest empty state are means over any states that are degenerate with them. Those within 0.3 eV can differ, since a flatter band nearby can outweigh that state.", "The rest of the states lies in shells that aren't named, such as most elements' outer s, or in no orbital, as between the atoms.", "The remaining notes are on the crystal's structure and ground state.", "In a crystal of molecules, the gap in r²SCAN+rVV10 was typically 35 to 45% narrower than by G₀W₀ in our tests."], "structure": {"cell": {"a": 5.099, "b": 9.033, "c": 11.977, "beta": 101.92}, "sites": [["C", "2a", -0.0024, 0, 0.1021], ["C", "2a", 0.0489, 0.6079, 0.8037], ["C", "2a", 0.0537, 0.0758, 0.3906], ["C", "2a", 0.1153, 0.5277, 0.7039], ["C", "2a", 0.1616, 0.3692, 0.9101], ["C", "2a", 0.2015, 0.5306, 0.2277], ["C", "2a", 0.2514, 0.1763, 0.3577], ["C", "2a", 0.2665, 0.7193, 0.8547], ["C", "2a", 0.3053, 0.4081, 0.7265], ["C", "2a", 0.3143, 0.3283, 0.8324], ["C", "2a", 0.3748, 0.6615, 0.2315], ["C", "2a", 0.4549, 0.361, 0.6521], ["C", "2a", 0.477, 0.1987, 0.8458], ["H", "2a", -0.0045, 0.5637, 0.2282], ["H", "2a", 0.1582, 0.2973, 0.9823], ["H", "2a", 0.2013, 0.4662, 0.1511], ["H", "2a", 0.2055, 0.7806, 0.9237], ["H", "2a", 0.2742, 0.4622, 0.3029], ["H", "2a", 0.2955, 0.7961, 0.7878], ["H", "2a", 0.456, 0.6625, 0.8866], ["H", "2a", 0.4561, 0.4102, 0.57], ["H", "2a", 0.4819, 0.1271, 0.9187], ["O", "2a", 0.1514, 0.0362, 0.0398], ["O", "2a", 0.1917, 0.1892, 0.2423], ["O", "2a", 0.3791, 0.7448, 0.3268], ["O", "2a", 0.4424, 0.237, 0.4161], ["Cl", "2a", 0.0783, 0.0235, 0.5286]], "relaxed_in": "r²SCAN+rVV10", "starting_structure": "a measured one from the Crystallography Open Database"}, "values": {"filled_shells": {"C 2p": {"electrons_per_atom": 2.6, "centre_eV": -5.57, "lower_mark_eV": -9.7, "upper_mark_eV": -1.7}, "H 1s": {"electrons_per_atom": 0.7, "centre_eV": -5.61, "lower_mark_eV": -9.8, "upper_mark_eV": -3.7}, "O 2p": {"electrons_per_atom": 4.3, "centre_eV": -4.54, "lower_mark_eV": -8.6, "upper_mark_eV": -1.1}, "Cl 3p": {"electrons_per_atom": 5.0, "centre_eV": -3.92, "lower_mark_eV": -7.5, "upper_mark_eV": -1.9}}, "shares_within_0.3_eV_of_the_valence_band_top_percent": {"C 2p": 73, "O 2p": 24, "Cl 3p": 1, "H 1s": 1, "the rest": 1}, "shares_within_0.3_eV_of_the_conduction_band_bottom_percent": {"C 2p": 78, "O 2p": 14, "Cl 3p": 2, "H 1s": 1, "the rest": 4}, "shares_of_the_highest_filled_state_percent": {"C 2p": 75, "O 2p": 22, "H 1s": 1, "Cl 3p": 1, "the rest": 2}, "shares_of_the_lowest_empty_state_percent": {"C 2p": 79, "O 2p": 13, "Cl 3p": 2, "H 1s": 1, "the rest": 5}}, "ground_state": {"method": "r²SCAN+rVV10", "program": "our DFT code", "energy_above_hull_meV_per_atom": 291, "magnetic_order": "none"}, "notes_on_the_results": {"notes": ["The remaining notes are on the crystal's structure and ground state.", "Its volume ends 8% smaller than in the measured structure from which it began. The calculation leaves out thermal and zero-point expansion."]}, "run_times": {"this_property": ["Our DFT code, r²SCAN+rVV10 single point with density of states (54 atoms, 45 k-points, 330-point k-mesh for the density of states): 3.4 min on 16 vCPUs (AMD EPYC)."]}}